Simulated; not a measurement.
{"formula": "Y2Ni2O7", "space_group": "Fd-3m", "property": "surface energy and band edges", "of": {"face": "(1 1 0)", "termination": "half a plane of YNi, with 2 O at 0.32 Å beneath it as cut"}, "method": {"name": "r²SCAN+U (U = 2.4 eV on Ni) on a slab, with HSE06 for the band edges that are marked so", "program": "dft"}, "notes": ["The cut leaves half of one plane on each side, and a face that ends in a whole plane can have very different values.", "The cut breaks 23.5 Y–O (2.12 to 2.42 Å) and 8.8 Ni–O (1.90 Å) bonds per nm², for the two new faces together.", "With a U, the d or f electrons at a face may have several states, and no other was sought.", "The slab is bare and stoichiometric. A learned potential (PET-OMat) chose its cut and starting positions, from which r²SCAN+U relaxed it, with its middle held.", "The remaining notes are on the crystal's structure and ground state.", "In a compound of low-spin Fe, Co or Ni without moments, the gap in r²SCAN+U can be too wide as well as too narrow."], "caution": "Some of these results are doubtful; see the notes after them.", "values": {"surface_energy_J_per_m2": null, "ionisation_energy_eV": null, "electron_affinity_eV": null}, "structure": {"origin_choice": 2, "cell": {"a": 9.81}, "sites": [["Y", "16c", 0, 0, 0], ["Ni", "16d", 0.5, 0.5, 0.5], ["O", "8a", 0.125, 0.125, 0.125], ["O", "48f", 0.4217, 0.125, 0.125]], "relaxed_in": "r²SCAN+U (U = 2.4 eV on Ni)", "starting_structure": "a calculated one from the Alexandria database", "slab": {"atoms": 110, "thickness_A": 17.3, "surface_cell": {"a": 6.94, "b": 9.81, "gamma": 90.0}}}, "ground_state": {"method": "r²SCAN+U", "program": "dft", "energy_above_hull_meV_per_atom": 66, "magnetic_order": "none"}, "notes_on_the_results": {"notes": ["Relaxing forms new O–O bonds of 1.31 Å, as in O₂ or its anion, but the run has none of the spin that those have. So its figures are unreliable, and none is given as a value."], "on_the_method": {"known_error": "None applies, since it gives no value."}}, "run_times": {"this_property": ["The learned potential PET-OMat, first guess at the structure, which DFT may not use (22 atoms): 14 s on 4 vCPUs (Intel Xeon).", "The learned potential PET-OMat, screening and relaxations of candidate slabs, 5 runs: from 75 s (at most 128 atoms, 1 face) to 7.7 min (at most 200 atoms, 2 faces) on 16 vCPUs (AMD EPYC), summing to 20 min.", "r²SCAN+U single point, 15 runs: from 21 s (66 atoms, 9 k-points, cell with vacuum) to 14 min (132 atoms, 40 k-points, cell with vacuum) on 16 vCPUs, summing to 83 min.", "r²SCAN+U single point, 3 runs (22 atoms): from 23 s (150 k-points) to 44 s (180 k-points) on 4 vCPUs (AMD EPYC), summing to 1.7 min.", "r²SCAN+U single point, 2 runs: 39 s (22 atoms, 768 k-points) and 5.3 min (110 atoms, 32 k-points, cell with vacuum) on 16 vCPUs (AMD EPYC).", "r²SCAN+U single point, 2 runs: 7 s (66 atoms, 48 k-points, cell with vacuum) and 7 s (22 atoms, 928 k-points) on one H100 GPU.", "r²SCAN+U single point, 2 runs (22 atoms): 4.5 min (912 k-points) and 4.9 min (1,408 k-points) on 4 vCPUs (Intel Xeon).", "r²SCAN+U relaxation in a fixed cell, 3 runs (cell with vacuum): from 2.2 min (66 atoms, 12 k-points, 9 steps) to 15 min (110 atoms, 18 k-points, 4 steps) on 16 vCPUs, summing to 21 min.", "r²SCAN+U relaxation in a fixed cell (66 atoms, 24 k-points, cell with vacuum, 7 steps): 9 s on one H100 GPU.", "r²SCAN+U relaxation in a fixed cell, 2 runs (cell with vacuum): 4.6 min (110 atoms, 24 k-points, 8 steps) and 15 min (176 atoms, 18 k-points, 6 steps) on 16 vCPUs (AMD EPYC).", "r²SCAN+U single point with band energies (110 atoms, 48 k-points, bands at 14 k-points, cell with vacuum): 4.1 min on 16 vCPUs (AMD EPYC).", "r²SCAN+U single point with band energies, 2 runs (22 atoms, bands at 1 k-point): 8 s (4×4×4 k-mesh) and 8 s (5×5×5 k-mesh) on 4 vCPUs (AMD EPYC).", "HSE06 single point (22 atoms, 4×4×4 k-mesh): 20 s on 16 vCPUs (AMD EPYC).", "HSE06 single point (66 atoms, 9 k-points, cell with vacuum): 3.9 min on 16 vCPUs (AMD EPYC).", "HSE06 single point (110 atoms, 9 k-points, cell with vacuum): 9.3 min on 32 vCPUs (AMD EPYC).", "Together these used 48 vCPU-hours and 22 s of an H100.", "These runs were for 6 cuts of its faces together."]}}